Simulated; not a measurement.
{"formula": "Cs3PdCl7", "space_group": "P4/mbm", "property": "spin–orbit splittings at the band edges", "method": {"name": "r²SCAN with spin–orbit coupling", "program": "dft", "known_error": "In our tests on 11 semiconductors with no atom heavier than tellurium, r²SCAN's split-off energies were typically 5% under the measured ones (in Carrier and Wei, arXiv:cond-mat/0403409), while its gaps are usually too narrow, and its spin splittings have had only one test against measurement (Sakano et al., arXiv:1205.3005)."}, "notes": ["The bands, and so the gap, were made self-consistent with spin–orbit coupling, with no atom moved.", "The crystal has an inversion, which with time reversal keeps every level twofold, so no band's spins are split.", "The remaining notes are on the crystal's structure and ground state.", "In our tests on compounds of Rh, Ir, Pd, Pt or Au with oxygen or a halogen, the gap in r²SCAN+rVV10 was typically 30 to 50% narrower than HSE06's, which may itself be too wide."], "values": {"r²SCAN_gap_without_the_coupling_eV": 1.27, "r²SCAN_gap_with_the_coupling_eV": 1.25, "valence_top_at": "Γ", "conduction_bottom_at": "A", "valence_spin_splitting_meV": 0, "valence_spin_splitting_coefficient_α_eV_Å": 0, "conduction_spin_splitting_meV": 0, "conduction_spin_splitting_coefficient_α_eV_Å": 0}, "structure": {"cell": {"a": 9.785, "c": 7.14}, "sites": [["Cs", "2a", 0, 0, 0], ["Cs", "4h", 0.1788, 0.6788, 0.5], ["Pd", "2d", 0, 0.5, 0], ["Cl", "2b", 0, 0, 0.5], ["Cl", "4g", 0.1682, 0.6682, 0], ["Cl", "8k", 0.3815, 0.8815, 0.2304]], "relaxed_in": "r²SCAN+rVV10", "starting_structure": "a calculated one from the Alexandria database"}, "ground_state": {"method": "r²SCAN+rVV10", "program": "dft", "energy_above_hull_meV_per_atom": 34, "magnetic_order": "none"}, "notes_on_the_results": {"notes": ["Without the coupling, neither edge is a threefold level that lies clear of the other bands, so no split-off energy is given."]}, "run_times": {"this_property": ["r²SCAN single point, 2 runs (22 atoms): 30 s (16 k-points) and 45 s (54 k-points) on 4 vCPUs (Intel Xeon).", "r²SCAN single point with band energies, 2 runs (22 atoms, 16 k-points): 15 s (bands at 17 k-points) and 29 s (bands at 31 k-points) on 16 vCPUs (Intel Xeon).", "r²SCAN+SOC single point with band energies (22 atoms, 16 k-points, with a search for the band edges over many further k-points): 30 s on 16 vCPUs (Intel Xeon).", "Together these used 25 vCPU-minutes."]}}